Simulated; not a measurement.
{"formula": "Hf6MnGa2", "space_group": "P-62m", "property": "altermagnetism and spin splitting", "method": {"name": "r²SCAN", "program": "dft", "known_error": "Its classing of a given order agreed with a second analysis for all 137 antiferromagnets in our tests, so it is as sure as the calculated order and structure."}, "notes": ["The values leave out spin–orbit coupling.", "The remaining notes are on the crystal's structure and ground state.", "r²SCAN can give a metal moments that are too large, or that the real one lacks, and can choose the wrong order."], "caution": "The crystal's structure or ground state is in some doubt; see the notes after the results.", "values": {"is_altermagnet": false, "largest_spin_moment_within_a_sphere_μB": 2.48}, "structure": {"cell": {"a": 7.688, "c": 3.425}, "sites": [["Hf", "3f", 0.3935, 0, 0], ["Hf", "3g", 0.7421, 0, 0.5], ["Mn", "1a", 0, 0, 0], ["Ga", "2d", "1/3", "2/3", 0.5]], "relaxed_in": "r²SCAN", "starting_structure": "a calculated one from the Alexandria database"}, "ground_state": {"method": "r²SCAN", "program": "dft", "energy_above_hull_meV_per_atom": 51, "magnetic_order": "antiferromagnetic", "kind_of_order_is_decided_in_this_method": false}, "notes_on_the_results": {"notes": ["In the calculated order, spins are opposed in all of the Mn–Mn pairs at 3.43 Å. The real crystal's pattern can be another.", "It isn't an altermagnet, since a translation takes one spin's atoms to the other's, which makes the two spins' bands the same at every k-point. None of the orders that were searched is one.", "The remaining notes are on the crystal's structure and ground state.", "The magnetic order is undecided, since the lowest states are too close to rank with confidence.", "Against the structure on which the magnetic orders were first compared, the lowest one's relaxation shifts atoms by up to 0.05 Å."]}}